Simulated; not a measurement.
{"reaction": "In(NiPr2)3 → In(NHiPr)(NiPr2)2 + propene", "what": "Loss of an alkene from NiPr2 in tris(diisopropylamido)indium, in the gas", "ligands": {"NiPr2": "diisopropylamido", "NHiPr": "isopropylamido"}, "about": "Each species is calculated as one uncharged molecule in vacuum, in its lowest form found, whatever its form in a real solid, liquid or vapour. Molecules are chosen to fill series, and some have never been made.", "series": ["Loss of an alkene from NiPr2 in M(NiPr2)3, in the gas", "Loss of an alkene from X in InX3, in the gas", "Loss of an alkene from NiPr2 in In(NiPr2)Z2, in the gas"], "method": {"program": "The DFT code, in Gaussian basis sets, with all electrons and scalar relativity (X2C).", "structures": "Shapes, conformers and spins were searched with the learned potential OrbMol-v2. The lowest few of each spin were then relaxed in PBE0-D3(BJ), which also gave the harmonic vibrations. That used x2c-TZVPPall on C and H, and the energies' basis on other atoms.", "energies": "Single points on those structures, each with a search for lower electronic states, in x2c-TZVPPall (quadruple zeta from K on) with added diffuse functions, and with no counterpoise correction. Open shells are unrestricted, and so is a singlet where that lowers it. Each species has the spin that is lowest in ωB97M-V, which is the main method. ωB97M(2) is a double hybrid.", "thermal_terms": "An ideal gas at 1 bar, of rigid rotors with PBE0-D3(BJ)'s unscaled harmonic vibrations. The entropy of modes under about 100 cm⁻¹ is damped by Grimme's formula. Only one conformer counts, so entropies and free energies of floppy molecules are rough. All the methods share these terms, and the spin–orbit shift.", "charges_and_bond_orders": "Intrinsic charges and spin populations come from the DFT code's own form of intrinsic atomic orbitals, and bond orders are Wiberg–Mayer indices in similar orbitals.", "spin_orbit_coupling": "Its shift is that of self-consistent two-component PBE0, in a triple-zeta basis with spin–orbit core potentials on heavy atoms. A light degenerate radical has its first-order lowering instead, and a free F, Cl or Br atom has its hydride's shift plus that lowering (an atom's from the DFT code's built-in PBE atom)."}, "check_against_measurements": "This kind of step is unchecked, as the check had no such case. On 16 measured enthalpies of reductive elimination (of H2, CH4, SiH4 or a halogen, mostly from groups 13 and 14), ωB97M-V is off by a mean of 11 kJ/mol (3.7%), and passes the marks that were set beforehand.", "check_of_the_search": "Of 139 random reactions that were searched again, with 2.5 times the effort and other random starts, 0 of 263 species and 2 of 32 saddles came out over 4 kJ/mol lower. The largest fall in a barrier was 41 kJ/mol (13%). The reaction enthalpies moved by a mean of 0.1 kJ/mol (0.04%). That leaves out 1 whose repeat hadn't ended.", "products_less_reactants": {"enthalpy_at_298_K_kJ_per_mol": {"ωB97M-V": 59.4, "PBE0-D3(BJ)": 65.2, "r²SCAN-D4": 55.9, "ωB97M(2)": 58.7}, "agreement": "The 4 values agree on its sign. They span 9 kJ/mol, or 16% of ωB97M-V's.", "its_parts_kJ_per_mol": {"ωB97M-V electronic energy": 69.3, "spin–orbit shift": 0.0, "PBE0-D3(BJ) zero-point energy": -12.7, "heating to 298 K": 2.8}, "PBE0-D3(BJ)_entropy_at_298_K_J_per_mol_K": 199, "ωB97M-V_Gibbs_energy_at_1_bar_kJ_per_mol": {"298 K": 0, "500 K": -41, "700 K": -81}, "D3(BJ)_dispersion's_part_of_PBE0's_value_kJ_per_mol": 29.9}, "barrier": {"path": "One step, in the reactant's spin, in which a hydrogen moves from the alkyl group's second carbon to the ligand's donor atom, whose bond to that group breaks. No other mechanism was searched, and one may be faster.", "search": "It's the lowest found in 48 tries with the learned potential OrbMol-v2, refined in PBE0-D3(BJ). Only the potential's own saddle, which lies close by, was followed downhill to both sides.", "check_against_measurements": "This kind of step is unchecked, as the check had no such case. A check on 9 measured activation energies (of β-hydride elimination from alkyls of B, Al and Ga, and of the decay of SiH4, Si2H6 and GeH4) missed its marks, as only 5 gave a saddle in PBE0. With ωB97M-V added for such saddles, 9 of the same cases give one, and ωB97M-V is off by a mean of 10 kJ/mol (6.3%), and most on Si2H6, whose saddle lies under its products. Its changes between like molecules are 83% off, and too few are clear for a verdict.", "from_the_separate_reactants_to_the_saddle_without_tunnelling": {"enthalpy_at_298_K_kJ_per_mol": {"ωB97M-V": 246.3, "PBE0-D3(BJ)": 235.8, "r²SCAN-D4": 229.2, "ωB97M(2)": 245.9}, "agreement": "The 4 values agree on its sign. They span 17 kJ/mol, or 7% of ωB97M-V's.", "its_parts_kJ_per_mol": {"ωB97M-V electronic energy": 261.6, "spin–orbit shift": 0.0, "PBE0-D3(BJ) zero-point energy": -14.8, "heating to 298 K": -0.5}, "PBE0-D3(BJ)_entropy_at_298_K_J_per_mol_K": -3, "ωB97M-V_Gibbs_energy_at_1_bar_kJ_per_mol": {"298 K": 247, "500 K": 247, "700 K": 247}, "D3(BJ)_dispersion's_part_of_PBE0's_value_kJ_per_mol": -2.4}, "saddle_in_PBE0-D3(BJ)": {"imaginary_wavenumber_cm⁻¹": 1157, "breaking": [{"bond": "C–H", "length_Å": 1.642, "order": 0.31}, {"bond": "N–C", "length_Å": 1.562, "order": 0.86}], "forming": [{"bond": "N–H", "length_Å": 1.161, "order": 0.55}], "moving_hydrogen's_intrinsic_charge_e": 0.27, "centre's_intrinsic_charge_e": 0.96, "atoms_Å": "In 0.000 0.000 0.000; C 1.634 4.022 -0.268; C 1.272 2.652 -0.836; C -0.075 2.745 -1.528; N 1.252 1.634 0.201; C 2.492 1.463 0.941; C 2.361 0.310 1.915; C 3.724 1.250 0.065; H 2.641 4.042 0.150; H 1.588 4.781 -1.052; H 0.931 4.296 0.523; H 2.016 2.417 -1.615; H -0.405 1.777 -1.924; H -0.023 3.423 -2.381; H -0.837 3.125 -0.845; H 2.667 2.368 1.543; H 1.487 0.425 2.558; H 2.285 -0.644 1.374; H 3.241 0.230 2.555; H 4.615 1.125 0.683; H 3.606 0.352 -0.549; H 3.904 2.091 -0.605; C -1.146 1.449 3.080; C -2.142 0.776 2.156; C -2.749 1.759 1.176; N -1.569 -0.369 1.425; C -1.522 -1.660 2.303; C -0.241 -2.437 2.094; C -2.782 -2.322 1.818; H -1.641 2.220 3.675; H -0.349 1.924 2.502; H -0.697 0.734 3.771; H -2.960 0.356 2.756; H -3.257 2.565 1.708; H -3.472 1.265 0.525; H -1.976 2.219 0.556; H -1.566 -1.312 3.339; H -0.269 -3.344 2.698; H 0.653 -1.878 2.382; H -0.140 -2.749 1.051; H -2.628 -3.325 1.415; H -2.468 -0.949 0.974; H -3.593 -2.329 2.545; C 2.060 -2.286 -1.906; C 0.873 -1.537 -2.502; C 1.335 -0.242 -3.151; N -0.181 -1.319 -1.524; C -1.377 -2.147 -1.646; C -2.221 -1.742 -2.851; C -1.090 -3.645 -1.669; H 1.743 -3.231 -1.464; H 2.523 -1.686 -1.116; H 2.827 -2.493 -2.657; H 0.455 -2.162 -3.299; H 1.766 0.432 -2.405; H 0.501 0.269 -3.634; H 2.107 -0.431 -3.901; H -1.990 -1.974 -0.754; H -1.682 -1.896 -3.789; H -3.141 -2.330 -2.895; H -2.492 -0.686 -2.787; H -2.029 -4.201 -1.670; H -0.522 -3.951 -0.789; H -0.529 -3.943 -2.558"}}, "rates": {"method": "Transition-state theory for this one path, with no tunnelling or recrossing. It's capped where the step or its reverse would outrun the collisions of hard spheres 5 Å across. It's the forward rate alone, in the high-pressure limit, so a small molecule at a reactor's pressure can be far slower, and a surface far faster. The rates aren't checked against measurements, and an error of 10 kJ/mol changes one 8-fold at 300 °C. The methods share their entropies, whose error can be tenfold too, and isn't in the spread.", "200 °C": {"log10_of_the_rate_per_s": {"ωB97M-V": -14.3, "PBE0-D3(BJ)": -13.1, "r²SCAN-D4": -12.4, "ωB97M(2)": -14.2}, "spread_across_methods_in_powers_of_ten": 1.9, "in_ωB97M-V": {"set_by": "the saddle", "ΔH_kJ_per_mol": 246, "log10_of_the_prefactor_of_exp(−ΔH/RT)_per_s": 12.9}}, "300 °C": {"log10_of_the_rate_per_s": {"ωB97M-V": -9.4, "PBE0-D3(BJ)": -8.5, "r²SCAN-D4": -7.9, "ωB97M(2)": -9.4}, "spread_across_methods_in_powers_of_ten": 1.6, "in_ωB97M-V": {"set_by": "the saddle", "ΔH_kJ_per_mol": 246, "log10_of_the_prefactor_of_exp(−ΔH/RT)_per_s": 13.0}}, "400 °C": {"log10_of_the_rate_per_s": {"ωB97M-V": -6.0, "PBE0-D3(BJ)": -5.2, "r²SCAN-D4": -4.7, "ωB97M(2)": -6.0}, "spread_across_methods_in_powers_of_ten": 1.3, "in_ωB97M-V": {"set_by": "the saddle", "ΔH_kJ_per_mol": 246, "log10_of_the_prefactor_of_exp(−ΔH/RT)_per_s": 13.1}}}, "species": [{"species": "In(NiPr2)3", "name": "tris(diisopropylamido)indium", "formula": "C18H42InN3", "spin": "singlet", "starts_relaxed": {"by the learned potential": 72, "by DFT, until clearly higher": 2}, "in_PBE0-D3(BJ)": {"bonds_to_the_centre": [{"ligand": "NiPr2", "count": 1, "distances_Å": {"In–N": 2.063}, "bond_order": 0.79, "relaxed_force_constant_N_per_m": 221, "ligand's_intrinsic_charge_e": -0.32}, {"ligand": "NiPr2", "count": 2, "distances_Å": {"In–N": 2.047}, "bond_order": 0.85, "relaxed_force_constant_N_per_m": 250, "ligand's_intrinsic_charge_e": -0.32}], "angles_degrees": {"N–In–N": [116, 120, 124]}, "centre's_charge_e": {"intrinsic": 0.97, "Bader": 1.64}, "dipole_moment_D": 0.32, "highest_filled_level_eV": -5.42, "orbital_gap_eV": 5.18, "zero_point_energy_kJ_per_mol": 1529.2, "entropy_at_298_K_J_per_mol_K": 797, "strongest_harmonic_infrared_bands_[cm⁻¹,km/mol]": [[1219, 122], [1230, 250], [3043, 135], [3117, 312], [3126, 158]], "atoms_Å": "In 0.000 0.000 0.000; C 1.390 4.043 -0.582; C 1.182 2.617 -1.083; C -0.147 2.531 -1.813; N 1.233 1.653 0.000; C 2.459 1.626 0.777; C 2.401 0.521 1.815; C 3.723 1.464 -0.065; H 2.372 4.179 -0.126; H 1.310 4.753 -1.408; H 0.633 4.292 0.166; H 1.967 2.419 -1.833; H -0.328 1.524 -2.203; H -0.162 3.207 -2.669; H -0.974 2.809 -1.155; H 2.555 2.573 1.332; H 1.510 0.599 2.439; H 2.402 -0.465 1.330; H 3.276 0.548 2.466; H 4.609 1.447 0.574; H 3.688 0.527 -0.627; H 3.848 2.279 -0.779; C -1.170 1.278 3.464; C -1.955 0.768 2.256; C -2.264 1.921 1.320; N -1.287 -0.316 1.560; C -1.461 -1.610 2.195; C -0.281 -2.530 1.937; C -2.771 -2.286 1.797; H -1.763 1.979 4.058; H -0.269 1.798 3.129; H -0.869 0.457 4.116; H -2.917 0.382 2.625; H -2.832 2.703 1.829; H -2.843 1.580 0.459; H -1.333 2.376 0.968; H -1.499 -1.447 3.283; H -0.431 -3.506 2.403; H 0.641 -2.101 2.337; H -0.147 -2.698 0.864; H -2.745 -2.581 0.747; H -3.616 -1.607 1.934; H -2.957 -3.180 2.398; C 2.109 -2.311 -1.633; C 0.976 -1.656 -2.414; C 1.497 -0.457 -3.199; N -0.139 -1.329 -1.543; C -1.432 -1.910 -1.870; C -1.987 -1.404 -3.200; C -1.439 -3.437 -1.834; H 1.755 -3.201 -1.113; H 2.499 -1.616 -0.882; H 2.943 -2.590 -2.282; H 0.623 -2.391 -3.147; H 1.878 0.308 -2.518; H 0.703 -0.011 -3.800; H 2.314 -0.744 -3.866; H -2.124 -1.572 -1.090; H -1.346 -1.701 -4.034; H -2.984 -1.810 -3.391; H -2.053 -0.315 -3.199; H -2.448 -3.822 -2.002; H -1.090 -3.806 -0.869; H -0.797 -3.861 -2.610"}}, {"species": "In(NHiPr)(NiPr2)2", "name": "bis(diisopropylamido)(isopropylamido)indium", "formula": "C15H36InN3", "spin": "singlet", "starts_relaxed": {"by the learned potential": 52, "by DFT, until clearly higher": 2}, "in_PBE0-D3(BJ)": {"bonds_to_the_centre": [{"ligand": "NHiPr", "count": 1, "distances_Å": {"In–N": 2.04}, "bond_order": 0.89, "relaxed_force_constant_N_per_m": 227, "ligand's_intrinsic_charge_e": -0.32}, {"ligand": "NiPr2", "count": 1, "distances_Å": {"In–N": 2.027}, "bond_order": 0.9, "relaxed_force_constant_N_per_m": 278, "ligand's_intrinsic_charge_e": -0.32}, {"ligand": "NiPr2", "count": 1, "distances_Å": {"In–N": 2.062}, "bond_order": 0.78, "relaxed_force_constant_N_per_m": 228, "ligand's_intrinsic_charge_e": -0.32}], "angles_degrees": {"N–In–N": [112, 119, 129]}, "centre's_charge_e": {"intrinsic": 0.96, "Bader": 1.6}, "dipole_moment_D": 0.74, "highest_filled_level_eV": -5.55, "orbital_gap_eV": 5.19, "zero_point_energy_kJ_per_mol": 1307.2, "entropy_at_298_K_J_per_mol_K": 732, "strongest_harmonic_infrared_bands_[cm⁻¹,km/mol]": [[1232, 207], [3038, 112], [3108, 126], [3117, 196], [3126, 138]], "atoms_Å": "In 0.000 0.000 0.000; C -1.320 1.900 -2.880; C -0.025 2.242 -2.151; C 1.167 1.586 -2.823; N -0.051 1.900 -0.739; H -1.298 2.229 -3.922; H -2.176 2.370 -2.392; H -1.482 0.817 -2.870; H 0.116 3.329 -2.221; H 2.097 1.893 -2.342; H 1.094 0.496 -2.759; H 1.219 1.851 -3.880; H -0.687 2.502 -0.234; C 0.005 1.890 2.960; C -1.000 0.755 2.803; C -2.347 1.281 2.321; N -0.495 -0.299 1.942; C -0.305 -1.616 2.527; C -1.608 -2.240 3.022; C 0.753 -1.625 3.629; H -0.375 2.678 3.616; H 0.232 2.343 1.990; H 0.941 1.514 3.375; H -1.162 0.327 3.799; H -2.736 2.063 2.979; H -3.077 0.472 2.269; H -2.255 1.709 1.317; H 0.073 -2.253 1.719; H -1.440 -3.257 3.384; H -2.346 -2.276 2.218; H -2.040 -1.666 3.846; H 0.452 -1.007 4.478; H 1.700 -1.238 3.250; H 0.918 -2.639 4.003; C -0.068 -2.323 -3.167; C -0.137 -2.556 -1.660; C -1.565 -2.393 -1.173; N 0.743 -1.710 -0.881; C 2.158 -1.772 -1.181; C 2.909 -0.821 -0.265; C 2.715 -3.182 -1.018; H 0.944 -2.457 -3.551; H -0.389 -1.307 -3.413; H -0.718 -3.022 -3.698; H 0.135 -3.608 -1.480; H -1.937 -1.381 -1.387; H -1.638 -2.571 -0.098; H -2.240 -3.084 -1.681; H 2.371 -1.454 -2.217; H 2.740 -1.087 0.783; H 3.983 -0.854 -0.453; H 2.601 0.221 -0.420; H 3.791 -3.193 -1.207; H 2.253 -3.885 -1.712; H 2.534 -3.541 -0.001"}}, {"species": "propene", "name": "propene", "formula": "C3H6", "smiles": "C=CC", "spin": "singlet"}], "run_times": ["search over shapes, conformers and spins, with the learned potential OrbMol-v2, 3 runs (9 to 64 atoms): 18 to 2,072 s each on 4 vCPUs (AMD EPYC).", "PBE0-D3(BJ) relaxations and vibrations, in the DFT code, 2 runs (55 to 64 atoms): 936 to 1,642 s each on 32 vCPUs (AMD EPYC).", "single points in four functionals, with PBE0's charges and bond orders, in the DFT code, 3 runs (55 to 64 atoms): 328 to 512 s each on 32 vCPUs (AMD EPYC).", "PBE0-D3(BJ) relaxations and vibrations, in the DFT code (9 atoms): 12 s on 4 vCPUs (AMD EPYC).", "single points in four functionals, with PBE0's charges and bond orders, in the DFT code (9 atoms): 27 s on 4 vCPUs (AMD EPYC).", "PBE0 single points without and with spin–orbit coupling, in the DFT code, 2 runs (64 atoms): 40 to 62 s each on 32 vCPUs (AMD EPYC).", "PBE0 single points without and with spin–orbit coupling, in the DFT code (55 atoms): 79 s on 16 vCPUs (AMD EPYC).", "PBE0 single points without and with spin–orbit coupling, in the DFT code (9 atoms): 4 s on 4 vCPUs (AMD EPYC).", "search for the saddle point, with the learned potential OrbMol-v2 (64 atoms): 3,615 s on 4 vCPUs (AMD EPYC).", "PBE0-D3(BJ) saddle search and vibrations, in the DFT code (64 atoms): 795 s on 32 vCPUs (AMD EPYC)."]}